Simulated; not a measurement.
{"step": "OH* → H* + O*", "covered_by": "Si*, 12 in the cell, or 12.3 a nm²", "face": "CsCl-type RuSi(110)", "about": "Part of a network of reactions for the thermal atomic layer deposition of RuSi on itself. The slab was cut from the crystal at rev-vdW-DF2's lattice (a = 2.931 Å), and is 6.3 Å thick, with its lowest 50% of atoms held and Ru and Si outermost. In rev-vdW-DF2 it had the lowest surface energy of 8 endings of 5 low-index faces that aren't polar, each in its smallest cell, at chemical potentials midway between those of the film's equilibria with its two neighbouring solids. In rev-vdW-DF2's tests of this slab with Cl, CO and an adatom, a finer k-mesh than the energies' moved an energy of adsorption by up to 0.03 eV (1.5%), a wider cell (where the site was the same) by 0.02 eV (1.1%), and more held layers by 0.04 eV (2.2%), where the percentages are of those energies' mean size. The film is taken to be this form of the crystal, though it may grow in another, or be amorphous.", "method": "Plane-wave PAW DFT in our DFT code. rev-vdW-DF2 made the structures and vibrations, from starts that learned potentials proposed, and r²SCAN+rVV10, optB88-vdW and RPBE are single points on those structures. optB88-vdW is close kin to rev-vdW-DF2, so their agreement shows little. RPBE has no dispersion, so it binds large fragments too weakly, to the slab and to each other. A star marks what is adsorbed. Energies are electronic, with no zero-point energy unless they say so. PET-MAD ran with D3 dispersion. The slab is Ru32Si32, with its lowest 32 atoms held, in a cell of 0.97 nm² by 22.5 Å, with a dipole correction. Its k-mesh is 2×2 shifted for structures and 3×3 for energies, which are extrapolated from a Gaussian smearing of 0.2 eV. Each energy had a search for lower electronic states. rev-vdW-DF2's also tested for a magnet, and the other methods have spin only where it found one. In a bond or a structure the slab's atoms are marked (s) and the layer's (l), and z is from the slab's highest atom under the layer alone. Atoms count as bonded within 1.22 times the sum of their covalent radii plus 0.1 Å, and hollows of different stacking aren't told apart. Wavenumbers are with the slab held still, so by the reduced mass the stretch of a bond to one of its atoms is too low, by up to about half where that atom is much the lighter. The layer is held still too, so the stretch of a heavy atom's bond to one of its light atoms can be several times too low. The layer serves as the surface. Its atoms stay near their places in the lowest arrangement found in which all touch the slab, and none of the slab's moves by over about 1.8 Å. Each energy is taken against that layer alone. Whatever the equation names is added to the whole layer. Whether such a layer would form, or last at a process's temperature, isn't tested here. Each reactant and product is at its lowest found, in a cell of its own with the whole layer.", "the_layer_alone_in_rev-vdW-DF2": {"copies_by_their_bonds": {"Si to 1 Ru and 1 Si": 8, "Si to 2 Ru and 1 Si": 3, "Si to 1 Ru": 1}, "contacts_of_bonding_length_between_copies": {"Si–Si": 17}}, "search": "The learned potential PET-MAD began 18 scans and 40 guesses with the bonds half made, and refined the lowest. DFT tried 3 of its lowest paths, and a lower one may exist. Moves between sites are taken to be faster than the step.", "known_errors": ["Against 15 barriers of small molecules on Ru, Rh, Ir and NiAl, derived from measurements (three are those of functionals that match molecular beams, one of them RPBE), the mean absolute error was 0.41 eV (46% of the mean size) in rev-vdW-DF2, 0.50 (55%) in r²SCAN+rVV10, 0.35 (39%) in optB88-vdW and 0.16 (18%) in RPBE. On average rev-vdW-DF2 put the 7 from the gas 0.56 eV (77%) too low, the 5 splittings on the surface 0.29 eV (31%) too low and the 3 recombinations 0.28 eV (22%) too high. In rev-vdW-DF2, 29 differences between them of over 0.2 eV (0.87 on average) were 58% off, and 86% had the right sign. So rev-vdW-DF2 missed our pass mark (0.2 eV and 25%, with differences under 50% off and 85% right in sign). RPBE met it. Trends between faces are barely tested. No measured case had a halogen, a precursor or a large ligand, or was on Mo or a silicide.", "That check is of clean faces. Among spectators only two values were checked, water's binding among O on Ru and CO's barrier to burning among O on Rh (with 0.44 of a layer, against the measured 0.5), and the mean absolute error was 0.18 eV (20% of the mean size) in rev-vdW-DF2, 0.33 (37%) in r²SCAN+rVV10, 0.18 (21%) in optB88-vdW and 0.27 (30%) in RPBE. These are too few for a pass.", "A lower arrangement may exist. A fragment that is no step's reactant has seldom had such a start.", "Of 161 random states and tops on covered faces, a search twice as long from another seed found one lower by over 0.1 eV for 29 (18%), by 1.12 eV at most, and only a higher one for 25. It found one for 1 of the 2 that had none.", "In 14 random cases with no spin in the narrower cells, VASP's r²SCAN+rVV10 gave the saddles' heights over their two ends within 0.008 eV of this program's on average (1.0% of their mean size), and 0.04 eV at worst."], "outcome": "The top is a saddle that was converged on DFT's forces, with a negative curvature along its mode. DFT relaxations from its two sides gave the structures before and after it. Those could stop at 0.05 eV/Å, so either may be a shelf and no true minimum.", "top_above_the_reactants_eV": {"covered": {"rev-vdW-DF2": 0.68, "r²SCAN+rVV10": 0.8, "optB88-vdW": 0.68, "RPBE": 0.74, "range": "0.12 eV, 17% of their mean size (0.12 eV without RPBE)"}, "clean": {"rev-vdW-DF2": 1.17, "r²SCAN+rVV10": 1.14, "optB88-vdW": 1.34, "RPBE": 1.52}}, "top_above_the_products_eV": {"covered": {"rev-vdW-DF2": 1.85, "r²SCAN+rVV10": 2.22, "optB88-vdW": 1.96, "RPBE": 1.85, "range": "0.37 eV, 19% of their mean size (0.37 eV without RPBE)"}, "clean": {"rev-vdW-DF2": 1.22, "r²SCAN+rVV10": 1.32, "optB88-vdW": 1.26, "RPBE": 1.21}}, "reaction_energy_eV": {"covered": {"rev-vdW-DF2": -1.17, "r²SCAN+rVV10": -1.42, "optB88-vdW": -1.28, "RPBE": -1.11, "range": "0.31 eV, 25% of their mean size (0.25 eV without RPBE)", "signs": "agree"}, "clean": {"rev-vdW-DF2": -0.05, "r²SCAN+rVV10": -0.17, "optB88-vdW": 0.07, "RPBE": 0.31}}, "rise_of_the_top_from_the_clean_face_eV": {"rev-vdW-DF2": -1.01, "r²SCAN+rVV10": -1.03, "optB88-vdW": -1.02, "RPBE": -1.13, "range": "0.12 eV, 11% of their mean size (0.02 eV without RPBE)", "signs": "agree"}, "rates": {"about": "By transition-state theory, at kT/h over the highest in free energy of the top and the two sides, with no tunnelling, diffusion or count of equivalent paths. Where two fragments meet, a constant is per site, and is to be multiplied by both coverages. The adsorbate's atoms vibrate harmonically on a rigid slab, with imaginary modes and those under 50 cm⁻¹ raised to that, which understates the entropy of what is loosely bound. They leave out the layer's own vibrations and the entropy of its arrangements.", "°C": [200, 300, 400], "forward": {"rev-vdW-DF2_zero_point_change_to_the_top_eV": -0.16, "rev-vdW-DF2_prefactor_over_the_top_at_300_°C_per_s": "3.5e+12", "log10_rate_constant_per_s": {"rev-vdW-DF2": [7.0, 8.0, 8.7], "r²SCAN+rVV10": [5.7, 6.9, 7.8], "optB88-vdW": [6.9, 7.9, 8.6], "RPBE": [6.3, 7.4, 8.2], "range": [1.3, 1.1, 0.9], "range_without_RPBE": [1.3, 1.1, 0.9]}}, "backward": {"rev-vdW-DF2_zero_point_change_to_the_top_eV": -0.07, "rev-vdW-DF2_prefactor_over_the_top_at_300_°C_per_s": "7.5e+12", "log10_rate_constant_per_s": {"rev-vdW-DF2": [-6.1, -2.8, -0.4], "r²SCAN+rVV10": [-10.1, -6.0, -3.2], "optB88-vdW": [-7.3, -3.8, -1.3], "RPBE": [-6.1, -2.8, -0.4], "range": [4.0, 3.2, 2.8], "range_without_RPBE": [4.0, 3.2, 2.8]}}}, "in_rev-vdW-DF2": {"apart": {"OH*": "O to 2 Si", "H*": "H to 1 Si", "O*": "O to 2 Si"}, "along_the_path": {"before": {"eV_against_the_top_on_the_structures_mesh": -0.45, "parting_O1–H2_Å": 0.98, "bonded": "O to 2 Si"}, "top": {"eV_against_the_top_on_the_structures_mesh": 0.0, "parting_O1–H2_Å": 1.25, "bonded": "O to 2 Si"}, "after": {"eV_against_the_top_on_the_structures_mesh": -1.28, "parting_O1–H2_Å": 2.8, "bonded": "O to 2 Si; H to 1 Si"}}, "at_the_top": {"bonds_to_the_slab_Å": {"O1–Si(l)": [1.77, 1.82]}, "own_bonds_Å": {"O1–H2": 1.25}, "bader_charge_e": -1.23, "bader_charges_e": {"O1": -1.49, "H2": 0.25}, "work_function_eV": {"the_layer_alone": 4.5, "with_it": 4.48}, "wavenumbers_cm-1": "1446i 291 409 525 885 1101", "structure_Å": "O1 0.00 0.00 3.10; H2 -0.36 -1.20 3.09; Si(l) -1.14 0.42 1.81; Si(l) 1.51 0.52 2.22"}}, "run_times": ["a search for a fragment's layers with the learned potential PET-MAD (84 atoms): 1,604 s on 16 vCPUs (AMD EPYC).", "anneals by molecular dynamics, and relaxations with a learned potential, and not DFT (76 atoms): 107 s on one shared H100.", "relaxations with a learned potential, and not DFT (76 atoms): 1 s on one shared H100.", "rev-vdW-DF2 relaxation of a slab in our DFT code, 5 runs (76 atoms): 33 to 61 s each on 16 vCPUs (AMD EPYC).", "rev-vdW-DF2 single point on a slab in our DFT code, with a search for lower electronic states, 3 runs (76 to 78 atoms): 46 to 222 s each on 16 vCPUs (AMD EPYC, Intel Xeon).", "a search for a fragment's poses with the learned potential PET-MAD (78 atoms): 209 s on 16 vCPUs (Intel Xeon).", "a search for a step's saddles with the learned potential PET-MAD (78 atoms): 712 s on 16 vCPUs (AMD EPYC).", "rev-vdW-DF2 search for a saddle and its ends in our DFT code, with the learned potential PET-MAD choosing the steps (78 atoms): 966 s on 16 vCPUs (Intel Xeon).", "r²SCAN+rVV10 single point on a slab in our DFT code, with a search for lower electronic states, 2 runs (76 to 78 atoms): 168 to 196 s each on 16 vCPUs (AMD EPYC, Intel Xeon).", "optB88-vdW single point on a slab in our DFT code, with a search for lower electronic states, 2 runs (76 to 78 atoms): 40 to 137 s each on 16 vCPUs (AMD EPYC, Intel Xeon).", "RPBE single point on a slab in our DFT code, with a search for lower electronic states, 2 runs (76 to 78 atoms): 28 to 78 s each on 16 vCPUs (AMD EPYC, Intel Xeon).", "rev-vdW-DF2 force constants of an adsorbate by finite differences in our DFT code (78 atoms): 125 s on 16 vCPUs (AMD EPYC)."]}